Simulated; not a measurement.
{"property": "migration barrier of a dopant or an impurity", "host": "GaAs", "host_structure": "zinc-blende", "guest": "W", "defect": "interstitial W", "charge": 0, "unpaired_electrons": 0, "choice_of_charge": "A rough first look in r²SCAN tried the charges +2, +1 and 0. This one was taken as the lowest of those over part of the gap. It needn't be the stable one at a given Fermi level.", "definition": "The highest point of the lowest path that was found on which the guest can travel without end in at least one direction, counted from the defect's lowest form (a form is a relaxed local minimum), at a fixed charge and spin. As for diffusion in equilibrium, the path needn't pass through that form, though a guest that starts there has to get out of it first. The guest may take a host atom's site while that atom stays beside it (within 3.3 Å for the lowest form, unless the path has a lower one, and about 4.7 Å on the way, or 0.3 Å more in the larger cell). It leaves out the energy to form the defect, and any trapping at others.", "method": "Plane-wave PAW DFT in our DFT code, on the host's r²SCAN lattice, with the supercell fixed and all atoms free. Forms were relaxed from many starts and joined by climbing-image elastic bands, in r²SCAN at 420 eV, in 64 sites with 2×2×2 k-points. The search then went on from its low forms and hops in 216 sites with one mean-value k-point. In all it took 188 relaxations and 117 bands in r²SCAN. r²SCAN's barrier is from single points on the deciding structures, at 520 eV with 2×2×2 k-points. HSE06's adds to each of those the change from r²SCAN to HSE06 in the 64-site cell, where both relaxed the forms and the bands. HSE06 had no search of its own. The barrier has no spin polarisation. Single points at 420 eV, with the searches' k-points, then tested the lowest form and the highest saddle against r²SCAN's triplet and, if that lay under 2.5 eV above, against a start with opposite spins. Warnings about magnetism can come from those. There is no zero-point, thermal, spin–orbit or added dispersion term.", "known_errors": "Against measured barriers of interstitials, r²SCAN missed 13 in covalent semiconductors, mostly silicon, by 0.11 eV on average (at worst 0.75 too low); 5 of H, Li and He in TiO₂, SnO₂ and In₂O₃ by 0.42 eV on average (at worst 1.15 too low); and 10 loosely measured ones, most in nitrides, by 0.43 eV on average (at worst 1.15 too low). HSE06 did about as well. None was of a halogen or in HfO₂, ZrO₂ or Al₂O₃, and a measured barrier can include trapping or be along a harder direction. The search can miss a lower form or path. A second one, with other random starts and twice the effort, moved 3 of 97 barriers by over 0.1 eV. VASP, on the same structures, came within 0.02 eV of 18 r²SCAN barriers of closed-shell defects in hosts with a gap, on average, and 0.11 at worst.", "doubts": ["Some of these results are doubtful; see the notes after them."], "migration_barrier_eV": {"r2SCAN": 1.86, "HSE06": 2.01}, "r2SCAN_barrier_is_for_travel": "in all three dimensions", "directions": {"about": "These are r²SCAN's as relaxed, and those by extent count from form A. Directions and planes are in the conventional cell, and stand for their equivalents, which together may span more dimensions than one path does. All but the lowest had a lighter search, and so are upper bounds.", "r2SCAN_barriers_by_extent_of_travel_eV": {"in all three dimensions": 1.84}}, "path": {"about": "Structures and energies here are r²SCAN's as relaxed, before the final single points, and energies count from form A. A letter stands for all of a form's copies by symmetry, and a hop may be taken either way. Up to five of the lowest forms are listed, with those on the path. Other atoms than those named may lie well off their sites. A hop's end can differ from its form's energy, since with few k-points the copies do, and since nearly alike structures count as one form.", "forms": {"A": {"r2SCAN_energy_eV": 0.0, "is": "W between the sites. Nearest to the guest are 4 Ga at 2.55 to 2.57 Å and 6 As at 2.86 to 2.87 Å."}, "B": {"r2SCAN_energy_eV": 0.21, "is": "W on a site of Ga, with a displaced Ga atom 2.5 Å from it. Nearest to the guest are 1 Ga at 2.46 Å and 4 As at 2.46 to 2.49 Å."}, "C": {"r2SCAN_energy_eV": 1.0, "is": "W between the sites. Nearest to the guest are 3 As at 2.47 to 2.51 Å, 3 Ga at 2.51 to 2.52 Å and 1 As at 3.04 Å."}, "D": {"r2SCAN_energy_eV": 1.01, "is": "W on a site of Ga, with a displaced Ga atom 2.7 Å from it. Nearest to the guest are 4 As at 2.43 to 2.50 Å and 1 Ga at 2.67 Å."}, "E": {"r2SCAN_energy_eV": 1.09, "is": "W between the sites. Nearest to the guest are 1 As at 2.25 Å, 3 Ga at 2.44 to 2.54 Å and 1 As at 2.77 Å."}, "F": {"r2SCAN_energy_eV": 1.1, "is": "W between the sites. Nearest to the guest are 3 As at 2.47 Å and 4 Ga at 2.60 to 2.62 Å."}}, "hops": [{"hop": 1, "between": ["A", "F"], "largest_moves": "W by 1.5 Å and Ga by 1.5 Å", "r2SCAN_energies_along_it_eV": [0.0, 0.29, 1.01, 1.54, 1.84, 1.28, 1.04], "is_the_highest": true, "its_moments_or_occupations_change_on_the_way": true}, {"hop": 2, "between": ["F", "C"], "largest_moves": "Ga by 1.5 Å", "r2SCAN_energies_along_it_eV": [1.1, 1.55, 1.36, 1.14, 1.07]}, {"hop": 3, "between": ["C", "E"], "largest_moves": "W by 0.9 Å", "r2SCAN_energies_along_it_eV": [1.07, 1.14, 1.3, 1.15, 1.13]}], "a_sequence_of_hops_that_repeats": [1, 2, 3, 3, 2, 1], "at_the_highest_saddle": "Nearest to the guest are 2 Ga at 2.43 to 2.58 Å, 2 As at 2.44 to 2.45 Å, 1 As at 2.68 Å and 2 Ga at 2.81 to 2.85 Å."}, "other_spins_with_energies_over_this_lowest_form": [{"unpaired_electrons": 2, "lowest_form_eV": {"r2SCAN_in_the_smaller_cell": 0.64}, "top_of_its_path_eV": {"r2SCAN_in_the_smaller_cell": 1.54}}], "r2SCAN_as_relaxed_by_sites_in_the_supercell_eV": {"64": 1.87, "216": 1.84, "64, for the larger cell's form and saddle": 1.87}, "structures": {"about": "The cells are the host's r²SCAN ones. The atoms are those within 4.5 Å of the guest, in Å from it, as r²SCAN relaxed them. The saddle needn't lie beside the lowest form.", "space_group": "F-43m (216)", "conventional_cell_ang": [[5.667, 0.0, 0.0], [0.0, 5.667, 0.0], [0.0, 0.0, 5.667]], "supercell_ang": [[0.0, 0.0, 17.001], [17.001, 0.0, 0.0], [0.0, 17.001, 0.0]], "lowest_form": ["W 0.00 0.00 0.00", "Ga 1.47 1.47 -1.47", "Ga -1.48 -1.48 -1.48", "Ga -1.48 1.48 1.48", "Ga 1.48 -1.48 1.48", "As 2.86 0.00 0.00", "As 0.00 0.00 -2.86", "As 0.00 2.86 0.00", "As 0.00 0.00 2.87", "As 0.00 -2.87 0.00", "As -2.87 0.00 0.00"], "highest_saddle": ["W 0.00 0.00 0.00", "Ga 0.73 -2.19 0.77", "As 2.20 -0.19 -1.05", "As -1.08 -0.21 2.19", "Ga -1.65 -1.12 -1.63", "As -0.87 2.38 -0.86", "Ga 0.59 1.02 -2.55", "Ga -2.57 1.06 0.64", "As -0.81 -3.28 -0.82", "As 1.97 2.41 1.99", "Ga 0.53 1.08 3.50", "Ga 3.50 1.09 0.56", "Ga 0.57 3.84 0.58", "As -3.84 -0.36 -0.85", "As -0.89 -0.39 -3.84"]}, "notes_on_the_results": {"doubts": ["At the highest saddle the closed shell isn't the lowest electronic state. With opposite spins free to part, and no net moment, a single point is lower in r²SCAN by 0.30 eV; in HSE06, on r²SCAN's structure in the smaller cell, by 0.35 eV; in HSE06, at its own highest saddle in the smaller cell, by 0.28 eV. In r²SCAN a state with two unpaired electrons is 0.48 eV lower than the closed shell. The barrier as calculated is the closed shell's, and so may be too high, though another hop, which wasn't tested, could limit its fall.", "If the spin changes on the way, to 2 unpaired electrons, the barrier in r²SCAN in the smaller cell could be as low as 1.54 eV. The crossing between the spins wasn't calculated."]}, "warnings_in_any_run_including_those_set_aside": {"cutoff_below_recommended": "The cutoff of 420 eV is below the recommended 500 eV.", "changed_orbitals": "An atom's p, d or f electrons moved to other orbitals or atoms between two SCF runs.", "neb_electronic_states": "The barrier may be based on energies from two different electronic states.", "neb_end_point": "The first end point is at least 0.023 eV higher than another geometry on the same side of the energy maximum, so the barrier from this end point is underestimated.", "barrier_in_doubt": "The path is highest at an end point, so it has no barrier, to the accuracy of force_tolerance.", "lost_moment": "An atom or the cell lost its initial magnetic moment.", "excitonic_instability": "This calculation may have missed a lower-energy state that has a band gap or unpaired electrons.", "gap_may_close": "The band gap may be spurious or overestimated because this calculation uses exact exchange with too few k-points."}, "run_times": ["a first look at one charge, with several r²SCAN relaxations side by side, in our DFT code (65 atoms): 2,578 s on 16 vCPUs (AMD EPYC).", "a stretch of the search, which is many r²SCAN relaxations and elastic bands, in our DFT code, 8 runs (65 atoms): 6,029 to 7,888 s each on 16 vCPUs (AMD EPYC, Intel Xeon).", "r²SCAN single point, in our DFT code, 7 runs (65 atoms): 42 to 204 s each on 16 vCPUs (AMD EPYC).", "a stretch of the search, which is many r²SCAN relaxations and elastic bands, in our DFT code, 13 runs (65 to 217 atoms): 950 to 8,962 s each on 32 vCPUs (AMD EPYC, Intel Xeon).", "r²SCAN single point, at the higher cutoff and on the finer mesh, in our DFT code, 3 runs (217 atoms): 594 to 721 s each on 16 vCPUs (AMD EPYC).", "relaxations in r²SCAN and then in HSE06, in our DFT code, 3 runs (65 atoms): 369 to 1,160 s each on 16 vCPUs (AMD EPYC).", "elastic bands in r²SCAN and then in HSE06, with their ends' relaxations, in our DFT code, 2 runs (65 atoms): 1,570 to 4,688 s each on 16 vCPUs (AMD EPYC).", "elastic bands in r²SCAN and then in HSE06, with their ends' relaxations, in our DFT code, 7 runs (65 atoms): 1,858 to 6,842 s each on 32 vCPUs (AMD EPYC, Intel Xeon).", "HSE06 single point, in our DFT code, 2 runs (65 atoms): 453 to 835 s each on 16 vCPUs (AMD EPYC).", "r²SCAN single points that test a closed shell against spin-polarised states, in our DFT code (217 atoms): 1,939 s on 32 vCPUs (AMD EPYC).", "r²SCAN and HSE06 single points that test a closed shell against spin-polarised states, in our DFT code, 2 runs (65 atoms): 1,911 to 2,383 s each on 16 vCPUs (AMD EPYC).", "r²SCAN and HSE06 single points that test a closed shell against spin-polarised states, in our DFT code, 2 runs (65 atoms): 1,293 to 1,555 s each on 32 vCPUs (AMD EPYC).", "r²SCAN single point, at the higher cutoff and on the finer mesh, in our DFT code, 5 runs (217 atoms): 662 to 1,323 s each on 32 vCPUs (AMD EPYC).", "relaxations in r²SCAN and then in HSE06, in our DFT code (65 atoms): 899 s on 32 vCPUs (AMD EPYC)."]}